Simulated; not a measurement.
{"formula": "KTl3In2Br6", "space_group": "C2/m", "property": "relaxed structure and formation energy", "method": {"name": "r²SCAN+rVV10", "program": "our DFT code"}, "notes": ["A learned potential took the relaxation's first steps, and DFT finished it. No distortion of lower symmetry was looked for, except any that an order of spins or orbitals brings, so the crystal may be unstable against one.", "The values with spin–orbit coupling rest on a further run, with no atom moved. All the others leave it out. In our tests on six compounds, our DFT code and VASP differed by 0.01 eV per atom on average in the coupling's effect on the formation energy.", "The hull is built from a list of measured and predicted phases of these elements, in the same method. Most of those were relaxed by a learned potential and then loosely by DFT, which in a few left the potential's cell as it was.", "Without spin–orbit coupling, which lowers free atoms of Tl, Pb, Bi and Po, the cohesive energy is too high.", "A label such as Tl1 counts that element's sites, in the structure's order.", "The formation energy is relative to bcc K, hcp Tl, fcc In and solid Br₂.", "Our list of phases has no other structure of this formula, so none was compared.", "Without spin–orbit coupling, the gap in r²SCAN+rVV10 of a halide of Tl or Pb is typically about 10% too narrow.", "With spin–orbit coupling a gap in r²SCAN+rVV10 is usually too narrow, so it needn't be nearer the real one than the gap without."], "values": {"formation_energy_eV_per_atom": -1.012, "energy_above_hull_meV_per_atom": 42, "cohesive_energy_eV_per_atom": 2.86, "band_gap_eV": 2.16, "gap_is_direct": false, "least_direct_gap_eV": 2.18, "density_g_per_cm3": 5.3, "volume_Å3_per_atom": 35.54, "magnetic_order": "none", "formation_energy_with_spin_orbit_eV_per_atom": -0.966, "band_gap_with_spin_orbit_eV": 2.03, "least_direct_gap_with_spin_orbit_eV": 2.05, "dimensions_of_bonding": 3, "is_polar": false, "nearest_neighbours_Å": {"K–Br": 3.24, "In–Br": 3.27, "Tl–Br": 3.29}, "neighbours": {"K": "6 Br (4 at 3.24 and 2 at 3.25 Å) [KBr₆ octahedron]", "Tl1": "6 Br (4 at 3.31 and 2 at 3.32 Å) [TlBr₆ octahedron]", "Tl2": "6 Br (2 at 3.29, 2 at 3.30 and 2 at 3.33 Å) [TlBr₆ octahedron]", "In": "6 Br (2 at 3.27, 2 at 3.28 and 2 at 3.30 Å) [InBr₆ octahedron]", "Br1": "1 K at 3.25 Å, 3 Tl (2 at 3.29 and 1 at 3.32 Å) and 2 In at 3.30 Å", "Br2": "1 K at 3.24 Å, 2 In at 3.27 and 3.28 Å and 3 Tl (1 at 3.30, 1 at 3.31 and 1 at 3.33 Å)"}, "lowest_mixture_of_other_formulas": [{"formula": "TlBr", "space_group": "Pm-3m", "share_of_atoms": 0.5, "formation_energy_eV_per_atom": -0.954, "structure_is_from": "the Materials Project"}, {"formula": "InBr", "space_group": "Cmcm", "share_of_atoms": 0.333, "formation_energy_eV_per_atom": -0.741, "structure_is_from": "the Materials Project"}, {"formula": "KBr", "space_group": "Fm-3m", "share_of_atoms": 0.167, "formation_energy_eV_per_atom": -1.979, "structure_is_from": "the Materials Project"}], "energy_above_that_mixture_meV_per_atom": 42}, "structure": {"cell": {"a": 8.071, "b": 13.949, "c": 8.034, "beta": 109.46}, "sites": [["K", "2a", 0, 0, 0], ["Tl", "2d", 0, 0.5, 0.5], ["Tl", "4h", 0, 0.1677, 0.5], ["In", "4g", 0, 0.3336, 0], ["Br", "4i", 0.2458, 0, 0.7508], ["Br", "8j", 0.2456, 0.165, 0.2437]], "relaxed_in": "r²SCAN+rVV10", "before_relaxation": {"source": "a calculated one from the Alexandria database", "space_group": "C2/m", "cell": {"a": 8.201, "b": 14.282, "c": 8.214, "beta": 109.62}, "sites": [["K", "2a", 0, 0, 0], ["Tl", "2d", 0, 0.5, 0.5], ["Tl", "4h", 0, 0.1661, 0.5], ["In", "4g", 0, 0.333, 0], ["Br", "4i", 0.2491, 0, 0.7526], ["Br", "8j", 0.2476, 0.166, 0.2453]]}}, "notes_on_the_results": {"notes": ["Through its 6 Br, each Tl shares edges with 6 Tl and 4 In, and corners with 4 In. Through its 6 Br, In shares edges with 6 Tl and 3 In, and corners with 6 Tl. That count leaves out K.", "No moments survive from a start with parallel spins.", "The band gap is indirect, from the zone-boundary point k = (0, 1, 0) to the zone-boundary point k = (0.5, 0.5, −0.5). The least direct gap lies at the zone-boundary point k = (0.5, 0.5, −0.5). Here k is in the reciprocal axes of the conventional cell."], "on_the_method": {"known_error": "On compounds with a large volume per atom in our tests, it missed measured formation enthalpies by 0.06 eV per atom and volumes by 1.7% on average. Its competing phases and elements may have used any of our builds. Put on one zero, their energies agreed within 0.13 meV per atom in nine of ten, but about one magnetic run in fifty ended in another state."}}, "run_times": {"relaxation_and_ground_state": ["The learned potential PET-MAD, first guess at the structure, which DFT may not use (12 atoms): 11 s on 4 vCPUs (AMD EPYC).", "Our DFT code, r²SCAN+rVV10 single point, 2 runs (12 atoms): 11 s (20 k-points) and 19 s (3×3×3 k-mesh, spin-polarised) on 4 vCPUs (Intel Xeon).", "Our DFT code, r²SCAN+rVV10 relaxation, 2 runs (12 atoms): 10 s (3×3×3 k-mesh, 6 steps) and 15 s (96 k-points, 2 steps) on 16 vCPUs (Intel Xeon).", "Our DFT code, r²SCAN+rVV10 single point with band energies, 2 runs (12 atoms, 3×3×3 k-mesh): 11 s (bands at 46 k-points) and 16 s (bands at 75 k-points) on 16 vCPUs (Intel Xeon).", "Our DFT code, r²SCAN+rVV10+SOC single point with band energies, 2 runs (12 atoms, 20 k-points): 16 s (bands at 8 k-points) and 19 s (with a search for the band edges over many further k-points) on 16 vCPUs (Intel Xeon).", "Together these used 26 vCPU-minutes."]}}